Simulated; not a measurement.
{"formula": "Rb2SiSeS2", "space_group": "C2/m", "property": "refractive index and optical absorption", "method": {"name": "r²SCAN+rVV10 by independent particles, moved to HSE06's gap, without excitons, local fields, phonons or spin–orbit coupling", "program": "dft", "known_error": "In our tests on 54 crystals with direct gaps over 1.2 eV, it missed the refractive index measured below the gap by 3% on average, while Abbe numbers were about a quarter too high, and absorption near the edge was often only half the measured."}, "notes": ["The onsets share the error of HSE06's gap. In our tests on 150 semiconductors to which it gave 1 to 4 eV, HSE06 missed the measured gap by 0.3 eV on average, and was up to about 1 eV too narrow in ionic ones.", "Coordinates of k are in the reciprocal axes of the conventional cell.", "The remaining notes are on the crystal's structure and ground state.", "The gap in r²SCAN+rVV10 is typically 20 to 30% too narrow, by our tests."], "values": {"refractive_index_at_long_wavelengths": 1.94, "electronic_permittivity": 3.75, "refractive_index_at_589_nm": 1.99, "refractive_index_at_589_nm_by_polarisation": {"along b": 1.91, "perpendicular to the bc plane": 2.01, "along c": 2.06}, "birefringence_at_long_wavelengths": 0.13, "birefringence_at_589_nm": 0.156, "abbe_number": 22, "onset_of_direct_absorption_at_1_per_μm_eV": 4.2, "onset_above_band_gap_eV": 0.69, "onset_of_direct_absorption_at_10_per_μm_eV": 4.6, "direct_absorption_at_589_nm_per_μm": 0, "efficiency_of_an_ideal_solar_cell_0.5_μm_thick_by_direct_absorption_percent": 0.0}, "structure": {"cell": {"a": 13.313, "b": 6.891, "c": 9.651, "beta": 125.24}, "sites": [["Rb", "4i", 0.0768, 0, 0.3616], ["Rb", "4i", 0.2919, 0, 0.1752], ["Si", "4i", 0.3852, 0, 0.8235], ["Se", "4i", 0.3925, 0, 0.5996], ["S", "4g", 0, 0.2645, 0], ["S", "4i", 0.2126, 0, 0.7775]], "relaxed_in": "r²SCAN+rVV10", "starting_structure": "a calculated one from the Open Quantum Materials Database"}, "ground_state": {"method": "r²SCAN+rVV10", "program": "dft", "energy_above_hull_meV_per_atom": 0, "magnetic_order": "none"}, "notes_on_the_results": {"notes": ["Every transition is moved up by 0.67 eV, which makes the least direct gap 3.70 eV, as in HSE06. The band gap in HSE06 is 3.51 eV, and without phonons nothing is absorbed between the two.", "The transition across r²SCAN+rVV10's least direct gap, at the zone-boundary point k = (1, 0, −0.5), is forbidden or nearly so: its Kane energy 2|p|²/m is under 0.01 eV. The first transition at that point whose mean Kane energy is 1 eV or more lies 1.17 eV higher.", "Direct absorption that is under 1 per μm, but can still matter in a thick piece, begins at the least direct gap of 3.70 eV.", "Some polarisation reaches 1 per μm at 4.01 eV, and at 4.45 eV all of them do, a spread of 0.44 eV. The first polarisation lies nearly perpendicular to the ab plane and the last along b, 90° apart.", "Up to 11 eV, the mean ε₂, smoothed by 0.1 eV, has a peak of 7.4 at 8.4 eV.", "The remaining notes are on the crystal's structure and ground state.", "The crystal's relaxation began in space group P-1 with 12 atoms in the primitive cell, and ended within 0.03 Å of the higher symmetry of space group C2/m."]}, "run_times": {"this_property": ["HSE06 single point with band energies (12 atoms, 36 k-points, bands at 6 k-points): 33 s on 16 vCPUs (Intel Xeon).", "r²SCAN+rVV10 single point with independent-particle optics (12 atoms, 48 k-points, 114 bands, k·p interpolation between the k-points): 56 s on 16 vCPUs (Intel Xeon).", "r²SCAN+rVV10 single point with independent-particle optics (12 atoms, 48 k-points, 1 k-point for the optics, 27 empty bands): 34 s on 16 vCPUs (Intel Xeon).", "Together these used 33 vCPU-minutes."]}}